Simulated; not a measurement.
{"formula": "BaC2O4·H2O", "space_group": "C2/m", "property": "quasiparticle band gap", "method": {"name": "G₀W₀ from r²SCAN, without phonons or spin–orbit coupling, but for the values that name the coupling", "program": "dft", "known_error": "In our tests on 25 oxides such as SnO₂, CaO and LaAlO₃, G₀W₀ from r²SCAN missed 12 measured band gaps by 0.4 eV on average, either way, and lay 0.3 above 13 edges of absorption."}, "notes": ["For the gap with spin–orbit coupling, each band edge is moved as the coupling moves it in r²SCAN.", "Excitons absorb light below this gap: by some tens of meV in a covalent semiconductor, by up to several tenths of an eV in an oxide, and by 1 to 4 eV where molecular ions or separate groups, such as NO₂⁻ or VO₄³⁻, hold them.", "The DFT code gives the quasiparticle levels, and our own scripts extrapolate them in plane waves and k-points and interpolate them onto a denser mesh of k-points.", "Coordinates of k are in the reciprocal axes of the conventional cell."], "structure": {"cell": {"a": 10.147, "b": 7.929, "c": 6.897, "beta": 122.48}, "sites": [["Ba", "4i", 0.2172, 0, 0.3179], ["H", "8j", 0.0462, 0.3975, 0.828], ["C", "8j", 0.1385, 0.0989, 0.7619], ["O", "4i", 0.475, 0, 0.263], ["O", "8j", 0.0879, 0.1676, 0.8742], ["O", "8j", 0.1857, 0.1708, 0.6487]], "relaxed_in": "r²SCAN", "starting_structure": "a measured one, of the deuterated compound, from the Crystallography Open Database"}, "values": {"band_gap_eV": 6.71, "gap_type": "indirect", "valence_top_at": "zone-boundary point k = (0.5, 0.5, −0.5)", "conduction_bottom_at": "zone-boundary point k = (1, 0, −0.5)", "least_direct_gap_eV": 6.91, "least_direct_gap_at": "zone-boundary point k = (1, 0, −0.5)", "numerical_error_eV": 0.09, "quasiparticle_weight_at_valence_top": 0.81, "quasiparticle_weight_at_conduction_bottom": 0.83, "gap_between_the_same_states_in_r²SCAN_eV": 3.58, "gap_between_the_same_states_with_bare_exchange_eV": 13.2, "band_gap_with_spin_orbit_eV": 6.71, "least_direct_gap_with_spin_orbit_eV": 6.91}, "ground_state": {"method": "r²SCAN", "program": "dft", "energy_above_hull_meV_per_atom": 46, "band_gap_eV": 3.58, "magnetic_order": "none"}, "notes_on_the_results": {"notes": ["On 32 k-points, with the screening and the empty bands cut off at 100 eV, G₀W₀'s gap is an unconverged 6.37 eV. Extrapolating the mesh, from 16 and 32 points, changes that by −0.01 eV. Extrapolating the basis, by runs with harder PAW files and cutoffs of up to 260 eV on a coarser mesh, and by a remainder that is fitted to higher cutoffs in small cells, changes it by +0.36 eV. The numerical error is about ±0.09 eV, mostly from the basis.", "Spin–orbit coupling changes r²SCAN's gap by under 0.02 eV."]}, "run_times": {"this_property": ["G₀W₀@r²SCAN quasiparticle energies with their ground state, 4 runs (20 atoms): from 15 s (4 k-points, 581 bands, 100 eV screening cutoff) to 69 s (4 k-points, 1,176 bands, 165 eV screening cutoff) on 4 vCPUs (Intel Xeon), summing to 2.7 min.", "G₀W₀@r²SCAN quasiparticle energies with their ground state, 2 runs (20 atoms): 17 s (32 k-points, 581 bands, 100 eV screening cutoff) and 54 s (4 k-points, 2,278 bands, 260 eV screening cutoff) on 16 vCPUs (Intel Xeon).", "r²SCAN single point with band energies, 2 runs (20 atoms, 48 k-points): 11 s (bands at 2 k-points) and 13 s (bands at 11 k-points) on 4 vCPUs (Intel Xeon).", "r²SCAN+SOC single point with band energies (20 atoms, 48 k-points, with a search for the band edges over many further k-points): 21 s on 16 vCPUs (Intel Xeon).", "Together these used 37 vCPU-minutes."]}}